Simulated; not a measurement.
{"formula": "ScI3", "space_group": "R-3", "property": "point defect", "of": {"defect": "Zn on Sc's site"}, "method": {"name": "r²SCAN+rVV10 supercell at one k-point, searched from several starting structures in PBEsol, corrected for its size, and set against HSE06's band edges", "program": "VASP 6.6.1, with our DFT code for the band edges and the permittivity, and pydefect 0.10.1 for the correction", "known_error": "Twenty-four acceptors' levels were 0.26 eV from measured ones on average, and mostly too deep, and localised holes were up to 0.8 eV too deep; formation energies were 0.5 eV off for Schottky and Frenkel pairs, nearly all in halides, and a like calculation of neutral oxygen vacancies was 0.8 eV off."}, "notes": ["Charges from +1 to −1 were calculated, in a supercell of 48 atoms whose images lie 12.9 Å apart. There, at one mean-value k-point, away from Γ, VASP relaxed ten defect structures with PBEsol, and then, with r²SCAN+rVV10, the best at each charge that the defect held. A relaxation stops, often at its first step in the second functional, once it is predicted to gain under 4 meV more in the first or 8 meV in the second, and that gain is counted. One that runs out of steps may have up to 50 meV left. The size correction (after Kumagai and Oba) uses a static permittivity of 5.0 to 10.1 by axis.", "The remaining notes are on the crystal's structure and ground state.", "The gap of a halide in r²SCAN+rVV10 is typically 25 to 35% too narrow, by our tests.", "With spin–orbit coupling a gap in r²SCAN+rVV10 is usually too narrow, so it needn't be nearer the real one than the gap without."], "caution": "Some of these results are doubtful; see the notes after them.", "structure": {"cell": {"a": 7.173, "c": 20.402}, "sites": [["Sc", "6c", 0, 0, 0.1664], ["I", "18f", 0.0007, 0.3459, 0.4182]], "relaxed_in": "r²SCAN+rVV10", "starting_structure": "a calculated one from the Materials Cloud three-dimensional crystals database, as copied in the data set Massive Atomic Diversity"}, "values": {"host_band_gap_eV": 3.04, "stable_charges": [0, -1], "further_charges_may_be_stable": true, "transition_levels": [{"charges": "0/-1", "above_valence_band_eV": 0.78, "below_conduction_band_eV": 2.26, "kind": "hole localised at the defect"}], "formation_energy_with_fermi_level_at_valence_band_top_eV": {"0": 2.12, "-1": 2.9}, "formation_energy_with_fermi_level_in_mid_gap_eV": 1.38, "growth_for_these_energies": {"favours_the_defect": "most", "chemical_potentials_from_elements_at_0_K_eV": {"Zn": 0.0, "Sc": -2.57}, "in_equilibrium_with": ["I₂ gas at 1000 K and 1 bar", "elemental Zn"]}, "unpaired_electrons": {"0": 1, "-1": 0}, "capture_of_a_carrier": {"charge_before": 0, "captures": "electron", "zero_phonon_line_eV": 2.26, "relaxation_energy_eV": 0.87, "mean_phonon_energy_meV": 14, "huang_rhys_factor": 61.9, "classical_barrier_to_nonradiative_capture_eV": 0.55, "emission_peak_if_radiative_eV": 1.39, "emission_width_at_300_K_eV": 0.51}}, "ground_state": {"method": "r²SCAN+rVV10", "program": "our DFT code", "energy_above_hull_meV_per_atom": 0, "magnetic_order": "none"}, "notes_on_the_results": {"notes": ["Aligned by the mean electrostatic potential, HSE06's valence-band top lies 0.31 eV below r²SCAN+rVV10's, and its conduction-band bottom 0.40 eV above r²SCAN+rVV10's, whose gap is 2.33 eV with the supercell's settings. These values leave out spin–orbit coupling, which narrows the ground state's gap by 0.35 eV. Unless it is said below, a deep level stays put while those edges move, so its depth changes by that edge's shift.", "At the level (0/−1) the hole is localised on a pair of I that were 3.98 Å apart. Its energy is taken from the orbital that it empties, in the distorted cell with that orbital filled, since r²SCAN would spread it out, and moves with the valence-band top from r²SCAN to HSE06. It isn't known whether the defect can turn positive, since no starting structure put a second hole into the first one's distortion.", "At a charge of −1, it has 6 I at 2.83 to 2.90 Å, where Sc had 6 I at 2.88 Å. At a charge of 0 the defect has the localised hole. It is shared by two I, which close from 3.98 to 3.49 Å and hold 45% and 43% of its orbital.", "At a charge of 0 the defect can capture an electron from the conduction-band bottom, which frees 2.26 eV. The atoms then move, by 10.9 amu^½ Å in mass-weighted distance, and give 0.87 eV to phonons, so the emission peaks at 1.39 eV. Of that relaxation, 0.12 eV is the correction for the cell's size, mostly for the ions' polarisation beyond it. The motion and its forces are only those within the cell. By the forces that set off that motion, the phonons' mean energy is 14 meV, and so the Huang–Rhys factor is 62. That makes the band 0.26 eV wide at half its height in the cold, and 0.51 eV at 300 K. The two states' parabolas cross 0.55 eV up, which is the classical barrier to capture without light. Any error in HSE06's gap passes into these energies. Stiff modes rule the phonons' mean energy, so the Huang–Rhys factor is a lower bound. The electron is taken from its band's edge, though by this method it first traps itself in this crystal, by 0.18 eV, which would lower the zero-phonon line by as much. In our tests in GaN, this method's emission peaks were 0.15 to 0.9 eV too low.", "I₂ is taken as no richer than at 1000 K and 1 bar, and all else is at 0 K. With the Fermi level less than 0.14 eV below the conduction-band bottom its energy is below zero, so it would form until it had pushed the Fermi level back.", "Only the nearest neighbours are listed, so longer bonds may be left out. HSE06 often makes so wide a gap too narrow, by a few tenths of an eV or, in the widest, by over 2 eV, so levels may lie further from one edge or both than is given, and one just inside the true gap may be missed. The edges' error also passes into the formation energies of charged states, and of those with a shallow or localised carrier."]}, "run_times": {"this_property": ["Our DFT code, r²SCAN single point, 2 runs (8 atoms): 8 s (50 k-points) and 11 s (162 k-points) on 4 vCPUs (AMD EPYC).", "Our DFT code, r²SCAN single point with band energies, 3 runs (8 atoms, 50 k-points): from 12 s (bands at 19 k-points) to 16 s (bands at 41 k-points) on 4 vCPUs (AMD EPYC), summing to 41 s.", "Our DFT code, HSE06 single point with band energies (8 atoms, 50 k-points, bands at 3 k-points): 2.4 min on 16 vCPUs (Intel Xeon).", "Our DFT code, r²SCAN single point with band energies (8 atoms, 4×4×4 k-mesh, bands at 4 k-points): 8 s on 4 vCPUs (Intel Xeon).", "Our DFT code, r²SCAN DFPT Γ-point phonons, permittivity and Born charges with their ground state (8 atoms, 4×4×4 k-mesh, further k-points of its own for the field's response): 45 s on 16 vCPUs (Intel Xeon).", "pydefect, finite-size charge corrections, 14 runs: 1 to 4 s each on 4 vCPUs, summing to 36 s.", "Its runs, timed or not, include those on the perfect crystal, and any on an element, but not those behind its hull of competing phases."]}}